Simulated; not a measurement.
{"formula": "Ag2PO3F", "space_group": "C2/c", "property": "point defect", "of": {"defect": "C on O's site", "site": ["O", "8f", 0.1839, 0.3364, 0.3176]}, "method": {"name": "HSE06 supercell at one k-point, with the atoms held where r²SCAN left them after a search in PBEsol, and corrected for its size", "program": "VASP 6.6.1, with our DFT code for the band gap and the permittivities, and pydefect 0.10.1 for the correction"}, "notes": ["Each charge's spin was chosen at a k-point that splits degenerate levels, and in PBEsol unless another came close there, so a higher one may be the true one. Only the nearest neighbours are listed, so longer bonds may be left out.", "The remaining notes are on the crystal's structure and ground state.", "r²SCAN puts Cu's and Ag's filled d levels too high, so such a compound's gap is typically 0.8 to 1.5 eV too narrow, and can close."], "caution": "Some of these results are doubtful; see the notes after them.", "values": {"host_band_gap_eV": 2.67, "stable_charges": [1, 0, -1, -2], "transition_levels": [{"charges": "+1/0", "above_valence_band_eV": 0.52, "below_conduction_band_eV": 2.15}, {"charges": "0/-1", "above_valence_band_eV": 1.72, "below_conduction_band_eV": 0.96}, {"charges": "-1/-2", "above_valence_band_eV": 2.63, "below_conduction_band_eV": 0.04}]}, "structure": {"cell": {"a": 9.35, "b": 5.446, "c": 14.825, "beta": 84.83}, "sites": [["Ag", "4a", 0, 0, 0], ["Ag", "4e", 0, 0.0336, 0.25], ["Ag", "8f", 0.1255, 0.4466, 0.6768], ["P", "8f", 0.1947, 0.4506, 0.883], ["O", "8f", 0.0802, 0.2547, 0.8751], ["O", "8f", 0.1539, 0.1491, 0.1146], ["O", "8f", 0.1839, 0.3364, 0.3176], ["F", "8f", 0.1571, 0.4339, 0.4805]], "relaxed_in": "r²SCAN", "starting_structure": "a measured one from the Crystallography Open Database"}, "ground_state": {"method": "r²SCAN", "program": "our DFT code", "energy_above_hull_meV_per_atom": 4, "magnetic_order": "none"}, "notes_on_the_results": {"notes": ["Charges from +2 to −2 were calculated, in a supercell of 112 atoms whose images lie 10.8 Å apart. There, at one mean-value k-point, away from Γ, VASP relaxed 18 defect structures with PBEsol, and then, with r²SCAN, the best at each charge that the defect held. A relaxation stops, often at its first step in the second functional, once it is predicted to gain under 4 meV more in the first or 8 meV in the second, and that gain is counted. One that runs out of steps may have up to 50 meV left. The size correction (after Kumagai and Oba) uses a static permittivity of 7.5 to 9.1 by axis. Of two sites it is on the one that is lowest at a charge of −2, by 0.54 eV in PBEsol. Its other charges were started only there, and on another site its levels may differ.", "VASP then ran HSE06 on four of the defect's structures and on the perfect cell, with the atoms held. Those are the states that were stable in r²SCAN or might become so, and the hybrid hasn't tested any other charge. The valence-band top is the perfect cell's highest level, moved by r²SCAN's step from its k-point to the true top, and the gap of 2.7 eV is HSE06's by our DFT code.", "As the Fermi level rises through the gap, the defect's charge goes from +1 to 0, then −1, then −2. (+1/0) lies 0.52 eV above the valence-band top and 2.15 eV below the conduction-band bottom. (0/−1) lies 1.72 eV above the valence-band top and 0.96 eV below the conduction-band bottom. (−1/−2) lies 2.63 eV above the valence-band top and 0.04 eV below the conduction-band bottom.", "Counting from the valence-band top, the study from r²SCAN's energies, in the same gap, has (+1/0) at 0.99 eV; (0/−1) at 1.85 eV; (−1/−2) at 2.59 eV.", "At a charge of −2, it has 1 P at 1.71 Å and 4 Ag at 2.14 to 2.18 Å, where O had 1 P at 1.52 Å, and lies 0.6 Å off the site, and one Ag atom has moved 1.2 Å towards the defect's site. At a charge of −1, with one unpaired electron and 53% of the atoms' spin on one C and one Ag, it has 1 P at 1.73 Å and 4 Ag at 2.15 to 2.23 Å, where O had 1 P at 1.52 Å, and lies 0.5 Å off the site, and 2 Ag atoms have moved 0.8 to 0.9 Å towards the defect's site. At a charge of 0, with two unpaired electrons and 32% of the atoms' spin on one C, it has 1 P at 1.74 Å and 4 Ag at 2.16 to 2.21 Å, where O had 1 P at 1.52 Å, and lies 0.6 Å off the site, and 2 Ag atoms have moved 0.7 to 0.9 Å towards the defect's site. At a charge of +1, with one unpaired electron and 52% of the atoms' spin on one C and one Ag, it has 1 P at 1.75 Å and 4 Ag at 2.14 to 2.22 Å, where O had 1 P at 1.52 Å, and lies 0.6 Å off the site, and one Ag atom has moved 1.0 Å towards the defect's site.", "At a charge of +1, HSE06 leaves a force of 1.1 eV/Å, net of any in the perfect cell, on an atom, so that state might gain up to some tenths of an eV by relaxing.", "It didn't settle on every site, so a lower one may have been missed. That near the conduction-band bottom, and at so high a charge, (−1/−2) may not lie in the gap at all, given the error of the correction for the cell's size. Not every starting structure settled in the search for a distortion that traps a hole at a charge of −2, so a lower state at a charge of −1 may have been missed.", "In r²SCAN another spin lay about as low at a charge of 0. The hybrid wasn't run with that spin, so such a charge may be more stable than it seems here.", "In the study in r²SCAN, the last hole at a charge of +1 is bound hardly more deeply, if at all, than one that traps itself in the perfect crystal, which gains 0.93 eV with its self-interaction avoided. So it may belong or pass to the host, and that charge may not be stable. HSE06 often makes so wide a gap too narrow, by a few tenths of an eV or, in the widest, by over 2 eV, so levels may lie further from one edge or both than is given, and one just inside the true gap may be missed."], "on_the_method": {"known_error": "Only two deep acceptors' levels were checked, which were 0.06 and 0.13 eV deeper than measured."}}, "run_times": {"this_property": ["Our DFT code, r²SCAN single point (28 atoms, 24 k-points): 15 s on 4 vCPUs (AMD EPYC).", "Our DFT code, HSE06 single point with band energies (28 atoms, 42 k-points, bands at 2 k-points): 7.6 min on 16 vCPUs (AMD EPYC).", "Our DFT code, r²SCAN single point with band energies (28 atoms, 54 k-points, bands at 4 k-points): 11 s on 16 vCPUs (AMD EPYC).", "Our DFT code, r²SCAN DFPT Γ-point phonons, permittivity and Born charges with their ground state (28 atoms, 72 k-points, further k-points of its own for the field's response): 6.0 min on 16 vCPUs (AMD EPYC).", "pydefect, finite-size charge corrections, 28 runs: 2 to 5 s each on 4 vCPUs, summing to 80 s.", "Its runs, timed or not, include those on the perfect crystal, and the semilocal search for the defect's structures."]}}